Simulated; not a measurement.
{"formula": "ZnFe2O4", "space_group": "Fd-3m", "property": "relaxed structure and ground state", "method": {"name": "revPBE+D3", "program": "dft", "in_general": "The crystal is relaxed with density functional theory in a plane-wave PAW code, using revPBE+D3, with spin. That is revPBE, a GGA functional, with the D3(BJ) correction for dispersion forces. DFT starts from a learned potential's guess (PET-MAD or PET-OMat) where that lies near the starting structure, and from the starting structure too where the guess goes far. A few collinear magnetic orders are tried wherever a moment survives, and the relaxation keeps the starting symmetry unless such an order lowers it. All this is at 0 K, for perfectly ordered crystals, without zero-point energy, spin–orbit coupling or a Hubbard U."}, "values": {"volume_Å3_per_atom": 10.84, "density_g_per_cm3": 5.28, "formation_energy_eV_per_atom": -1.18, "band_gap_eV": 0.42, "least_direct_gap_eV": 0.42, "magnetic_order": "antiferromagnetic", "net_spin_moment_μB_per_formula_unit": 0.0, "largest_atomic_spin_moment_μB": 3.65}, "structure": {"origin_choice": 2, "cell": {"a": 8.466}, "sites": [["Zn", "8a", 0.125, 0.125, 0.125], ["Fe", "16d", 0.5, 0.5, 0.5], ["O", "32e", 0.2604, 0.2604, 0.2604]], "relaxed_in": "revPBE+D3", "starting_structure": "a measured one from the Crystallography Open Database", "before_relaxation": {"space_group": "Fd-3m", "origin_choice": 2, "cell": {"a": 8.441}, "sites": [["Zn", "8a", 0.125, 0.125, 0.125], ["Fe", "16d", 0.5, 0.5, 0.5], ["O", "32e", 0.2605, 0.2605, 0.2605]]}}, "measured": ["Measured at an unlisted temperature: a = 8.441 Å (Levy et al., Physics and Chemistry of Minerals, 2000; COD 9006893). The relaxed volume is 0.9% larger. In the measured cell, the relaxed fractional coordinates put every atom within 0.01 Å of its measured place."], "notes_on_the_results": {"notes": ["Relaxed ZnFe₂O₄: space group Fd-3m, 14 atoms in the primitive cell, 10.84 Å³ per atom, 5.28 g/cm³", "Neighbours: Zn has 4 O at 1.99 Å [ZnO₄ tetrahedron]. Fe has 6 O at 2.03 Å [FeO₆ octahedron, angles 85 to 95°]. O has 1 Zn at 1.99 Å and 3 Fe at 2.03 Å. The shortest Fe–Fe distance is 2.99 Å, Zn–Fe 3.51 Å and Zn–Zn 3.67 Å.", "Formation energy: −1.180 eV per atom, from hcp Zn (space group P6_3/mmc), ferromagnetic bcc Fe (space group Im-3m) and O₂ molecules.", "Magnetism: antiferromagnetic, with no net moment. Spins are opposed in 2/3 of the Fe–Fe pairs at 2.99 Å. The spins form (210) layers 0.9 Å apart, two up and two down. The moments within atomic spheres, whose radii are about 0.4 of each atom's shortest bond and so grow with it, are Fe ±3.65, O ±0.08 μB.", "This is the lowest state found from 14 collinear starts. On the structure relaxed from parallel spins, rougher runs with fewer k-points give the states these energies in meV per Fe, by the share of Fe–Fe pairs that are opposed: this order (2/3 at 3.00 Å and 1/3 at 5.20 Å), −128; 2/3 at 3.00 Å and 2/3 at 5.20 Å, −114; 1/3 at 3.00 Å and 2/3 at 5.20 Å, −87; half at 3.00 Å and half at 5.20 Å, −86; parallel, 0. With each relaxed and with the full k-points, this state lies 137 meV per Fe below parallel spins. The list leaves out the state without moments, which lies at +547. In the list, the states at −86 and 0 are metals.", "This order strains the crystal by up to 0.6% and shifts atoms by up to 0.01 Å, which is averaged out in the structure above. Before that averaging, Fe has 6 O (2 at 2.02, 2 at 2.03 and 2 at 2.05 Å).", "Band gap (revPBE+D3): 0.42 eV, direct. That is in the zone of the magnetic cell, which is twice as large as the crystal's primitive cell and folds its bands."]}, "run_times": {"this_calculation": ["revPBE+D3 single point, 20 runs: from 2 s (14 atoms, 5×5×5 k-mesh, light settings) to 2.1 min (28 atoms, 64 k-points, spin-polarised, light settings) on 4 vCPUs (Intel Xeon), summing to 9.7 min.", "revPBE+D3 single point, 2 runs (spin-polarised): 28 s (28 atoms, 150 k-points) and 54 s (14 atoms, 600 k-points) on 16 vCPUs.", "revPBE+D3 relaxation, 5 runs (spin-polarised): from 12 s (14 atoms, 245 k-points, 2 steps) to 3.4 min (28 atoms, 64 k-points, 6 steps) on 16 vCPUs, summing to 5.9 min.", "revPBE+D3 relaxation (14 atoms, 6×6×6 k-mesh, 8 steps): 21 s on 4 vCPUs (Intel Xeon).", "revPBE+D3 single point with band energies, 2 runs (28 atoms, 150 k-points, spin-polarised): 78 s (bands at 66 k-points) and 91 s (bands at 9 k-points) on 16 vCPUs (Intel Xeon).", "s-dftd3, D3 dispersion energies at several volumes (14 atoms): 1 s on 4 vCPUs (Intel Xeon).", "Together these used 3.4 vCPU-hours."]}}